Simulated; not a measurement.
{"formula": "ZnBeSe2", "space_group": "I-42d", "property": "point defect", "of": {"defect": "N on Se's site"}, "method": {"name": "r²SCAN supercell at one k-point, searched from several starting structures in PBEsol, corrected for its size, and set against HSE06's band edges", "program": "VASP 6.6.1, with our DFT code for the band edges and the permittivity, and pydefect 0.10.1 for the correction", "known_error": "Twenty-four acceptors' levels were 0.26 eV from measured ones on average, and mostly too deep; formation energies were 0.5 eV off for Schottky and Frenkel pairs, nearly all in halides, and a like calculation of neutral oxygen vacancies was 0.8 eV off."}, "notes": ["Charges from +1 to −1 were calculated, in a supercell of 48 atoms whose images lie 10.1 Å apart. There, at one mean-value k-point, away from Γ, VASP relaxed nine defect structures with PBEsol, and then, with r²SCAN, the best at each charge that the defect held. A relaxation stops, often at its first step in the second functional, once it is predicted to gain under 4 meV more in the first or 8 meV in the second, and that gain is counted. One that runs out of steps may have up to 50 meV left. The size correction (after Kumagai and Oba) uses a static permittivity of 8.6 to 8.7 by axis.", "The remaining notes are on the crystal's structure and ground state.", "The gap in r²SCAN is typically 20 to 30% too narrow, by our tests."], "caution": "Some of these results are doubtful; see the notes after them.", "values": {"host_band_gap_eV": 3.61, "stable_charges": [0, -1], "transition_levels": [{"charges": "0/-1", "above_valence_band_eV": 0.1, "below_conduction_band_eV": 3.51, "kind": "shallow acceptor"}], "formation_energy_with_fermi_level_at_valence_band_top_eV": {"+1": 3.46, "0": 3.24, "-1": 3.34}, "formation_energy_with_fermi_level_in_mid_gap_eV": 1.53, "growth_for_these_energies": {"favours_the_defect": "most", "chemical_potentials_from_elements_at_0_K_eV": {"N": -1.03, "Se": -0.53}, "in_equilibrium_with": ["the phases into which the crystal would decompose, in its place", "N₂ gas at 1000 K and 1 bar", "solid BeSe from the Materials Project", "solid Be₃N₂ from the Materials Project"]}}, "structure": {"cell": {"a": 5.434, "c": 10.711}, "sites": [["Zn", "4a", 0, 0, 0], ["Be", "4b", 0, 0, 0.5], ["Se", "8d", 0.2815, 0.25, 0.125]], "relaxed_in": "r²SCAN", "starting_structure": "a calculated one, made by putting other elements into a structure from the Materials Project or the Crystallography Open Database and relaxing it with the learned potential PET-OMat"}, "ground_state": {"method": "r²SCAN", "program": "our DFT code", "energy_above_hull_meV_per_atom": 10, "magnetic_order": "none"}, "notes_on_the_results": {"notes": ["Aligned by the mean electrostatic potential, HSE06's valence-band top lies 0.34 eV below r²SCAN's, and its conduction-band bottom 0.11 eV above r²SCAN's, whose gap is 3.16 eV with the supercell's settings. Unless it is said below, a deep level stays put while those edges move, so its depth changes by that edge's shift.", "The level (0/−1) is shallow: no deeper state of its hole was found by a search that began in PBEsol, and a hydrogen-like model with a calculated band mass of 0.57 free-electron masses binds it by roughly 0.1 eV. No positive state was found to be stable in the gap (though the crossing (+1/−1) lies only 0.06 eV inside the valence band).", "At a charge of −1, it has 2 Be at 1.66 Å and 2 Zn at 2.01 Å, where Se had 2 Be at 2.25 Å and 2 Zn at 2.45 Å.", "At a charge of +1 it or the atoms near it can rearrange, but the best such structure that was found misses being stable by 0.22 eV where it comes nearest: it has 2 Be at 1.69 to 1.72 Å, 1 Se at 2.02 Å and 1 Zn at 2.09 Å, where Se had 2 Be at 2.25 Å and 2 Zn at 2.45 Å (of which 1 Zn is now 3.91 Å away), and lies 1.0 Å off the site, and one Se atom has moved 0.8 Å towards the defect's site.", "These energies put the crystal 10 meV per atom above its competing phases of other formulas, which is within the functional's error, so it is taken as level with them, which narrows the chemical potentials' range or fixes them.", "N₂ is taken as no richer than at 1000 K and 1 bar, and all else is at 0 K. With the Fermi level less than 0.27 eV below the conduction-band bottom its energy is below zero, so it would form until it had pushed the Fermi level back.", "Only the nearest neighbours are listed, so longer bonds may be left out. HSE06 often makes so wide a gap too narrow, by a few tenths of an eV or, in the widest, by over 2 eV, so levels may lie further from one edge or both than is given, and one just inside the true gap may be missed. The edges' error also passes into the formation energies of charged states, and of those with a shallow or localised carrier."]}, "run_times": {"this_property": ["Our DFT code, r²SCAN single point (8 atoms, 75 k-points): 7 s on 4 vCPUs (AMD EPYC).", "Our DFT code, HSE06 single point with band energies (8 atoms, 32 k-points, bands at 1 k-point): 26 s on 16 vCPUs (AMD EPYC).", "Our DFT code, r²SCAN single point with band energies (8 atoms, 147 k-points, bands at 4 k-points): 8 s on 4 vCPUs (AMD EPYC).", "Our DFT code, r²SCAN DFPT Γ-point phonons, permittivity and Born charges with their ground state (8 atoms, 75 k-points, further k-points of its own for the field's response): 17 s on 16 vCPUs (AMD EPYC).", "pydefect, finite-size charge corrections, 8 runs: 2 to 3 s each on 4 vCPUs (AMD EPYC), summing to 21 s.", "Its runs, timed or not, include those on the perfect crystal, and any on an element, but not those behind its hull of competing phases."]}}